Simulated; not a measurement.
{"material": "amorphous Ga₉₀Hf₁₀ oxide", "family": "amorphous oxide semiconductors", "design": {"base": "Ga", "second": "Hf", "second_percent": 10, "third": null, "third_percent": 0, "fourth": null, "fourth_percent": 0}, "nominal_atomic_percent": {"Ga": 35.29, "Hf": 3.92, "O": 60.78}, "method": "One cell of this glass, which learned potentials quenched from the melt and DFT then relaxed. One cell's values scatter about the glass's. Springs kept the hot anions from pairing. So fast a quench leaves more disorder than a real glass has, and the composition may really crystallise or unmix. VASP then calculated the cells in r²SCAN+rVV10 at one k-point, without spin. A cell counts as relaxed if no force is over 0.15 eV/Å. A learned potential proposes how the ions follow a strain or a field, and directions in which it slides are pinned. That can leave one cell's modulus a fifth too high. The moduli are Voigt's averages, an upper bound. Neighbours are counted within 1.32 times the cation's usual distance to its three nearest anions, and their means are over the cations. The mean bond length averages each kind of bond's median. The formation energy is from the elements' crystals and molecules, whose runs had their own cutoff and k-meshes, with no correction. The electrons' responses are plain r²SCAN's. The spectrum is of independent electrons on a finer mesh, with the empty bands raised by HSE06's shift. Tauc's line is fitted where α is 30,000 to 200,000 per cm, and no gap is given where it ends well below the cells' lowest transitions. The index is at 633 nm, from ε∞ in a finite field, with that spectrum's dispersion.", "check_against_measurements": {"summary": "Against measurements on dense films and bulk glasses of oxides and oxynitrides, this method's mean error, and its root-mean-square error in a change, were: density 1% low and 5% (45 cases); Young's modulus 18% low and 21% (29 cases); index 1% high and 3% (34 cases); dielectric constant κ 3% low and 37% (76 cases); Tauc gap 13% low and 23% (31 cases, and 1 with no value). Over amorphous materials of all sorts, they were 1% high and 2% for 50 bond lengths, and 1% high and 13% for 53 coordination numbers. No formation energy or thermal conductivity was compared.", "properties": {"density": {"bar": "met", "least_change_taken_as_resolved": "12%"}, "Young's modulus": {"bar": "missed, with an error in a change of 21% (23% among films), against a bar of 11% and 64% for predicting no change", "least_change_taken_as_resolved": "26%"}, "refractive index": {"bar": "missed, with an error in a change of 4.1% among films, against a bar of 3.5% and 19% for predicting no change", "least_change_taken_as_resolved": "7%"}, "dielectric constant κ": {"bar": "missed, with an error in a change of 37% (45% among films), against a bar of 15% and 90% for predicting no change", "least_change_taken_as_resolved": "57%"}, "mean bond length": {"bar": "missed, with an error in a change of 2.7% among films, against a bar of 2% and 22% for predicting no change", "least_change_taken_as_resolved": "4%"}, "mean coordination number": {"bar": "missed, with an error in a change of 13% (15% among films), against a bar of 10% and 69% for predicting no change", "least_change_taken_as_resolved": "17%"}}}, "atoms_in_the_cell": {"Ga": 36, "Hf": 4, "O": 62}, "density_g_per_cm3": 6.003, "youngs_modulus_gpa": 141.32, "mean_coordination": 5.0, "mean_bond_length_angstrom": 1.936, "formation_energy_ev_per_atom": -2.216, "static_dielectric_constant": 13.342, "refractive_index": 1.94, "bulk_modulus_gpa": 110.966, "shear_modulus_gpa": 54.871, "electronic_dielectric_constant": 3.658, "hse06_gap_between_levels_at_gamma_ev": 3.77, "failures": [], "structure_from_the_learned_potential": {"cubic_cell_side_angstrom": 10.593, "positions_angstrom": {"Ga": [[2.242, 2.783, 3.184], [4.208, 7.691, 2.107], [9.524, 9.112, 3.687], [6.488, 2.737, 7.158], [1.147, 6.99, 3.072], [2.727, 6.228, 0.068], [9.508, 8.748, 0.429], [3.103, 9.096, 9.85], [10.115, 4.132, 2.532], [4.968, 4.369, 1.597], [7.936, 7.023, 5.435], [9.398, 1.337, 4.482], [3.089, 7.998, 5.346], [8.826, 5.499, 10.553], [7.007, 10.281, 1.832], [5.645, 9.017, 7.428], [7.409, 7.351, 2.256], [0.24, 6.921, 6.057], [8.721, 4.973, 7.269], [1.648, 4.698, 8.085], [3.602, 3.242, 6.118], [6.991, 0.417, 9.637], [1.655, 3.084, 0.072], [0.359, 0.23, 9.601], [6.001, 7.494, 10.381], [7.695, 2.653, 0.842], [9.574, 2.544, 8.565], [7.161, 10.194, 5.178], [0.262, 7.396, 8.863], [4.213, 10.288, 4.509], [4.916, 3.482, 9.544], [6.306, 2.159, 3.803], [5.732, 5.368, 4.042], [0.32, 3.466, 5.605], [3.771, 0.962, 8.483], [1.019, 10.397, 2.333]], "Hf": [[4.063, 1.078, 1.363], [1.313, 0.231, 6.704], [5.205, 5.889, 7.241], [9.06, 9.282, 7.325]], "O": [[0.3, 2.092, 9.966], [10.014, 9.107, 9.182], [0.521, 8.967, 6.758], [4.185, 4.974, 10.52], [7.255, 6.354, 0.581], [9.309, 7.186, 7.508], [10.075, 0.685, 7.928], [7.244, 8.52, 6.244], [7.544, 1.473, 4.955], [9.047, 8.124, 2.109], [0.302, 10.039, 0.684], [1.222, 6.39, 7.596], [9.945, 6.926, 10.443], [3.739, 3.049, 2.127], [7.24, 10.074, 8.105], [5.991, 3.284, 0.474], [0.832, 8.801, 3.233], [5.51, 1.806, 8.548], [2.697, 9.871, 5.49], [5.025, 0.799, 3.265], [4.466, 9.819, 8.734], [3.077, 10.063, 0.853], [5.441, 10.285, 5.895], [4.304, 7.716, 6.702], [3.444, 4.451, 7.583], [1.759, 6.847, 4.89], [2.516, 6.791, 1.856], [9.153, 4.552, 9.018], [7.167, 5.678, 6.449], [8.312, 3.031, 7.134], [8.852, 4.064, 1.177], [5.974, 4.288, 8.24], [6.02, 7.389, 8.564], [7.175, 6.491, 3.845], [10.438, 5.835, 2.779], [7.431, 9.496, 3.488], [0.587, 3.327, 7.498], [4.069, 8.527, 3.766], [7.919, 9.766, 0.263], [4.183, 7.637, 0.128], [1.923, 7.679, 9.731], [2.191, 3.523, 4.865], [8.149, 1.871, 9.814], [5.742, 0.451, 0.484], [4.964, 5.998, 2.465], [2.034, 10.52, 8.773], [2.365, 0.955, 2.838], [6.017, 8.427, 1.572], [9.077, 10.195, 5.48], [0.415, 1.519, 5.488], [9.83, 3.145, 4.034], [4.619, 5.34, 5.422], [3.368, 2.184, 10.132], [10.016, 5.134, 5.918], [9.932, 0.286, 3.069], [1.085, 3.3, 1.843], [7.44, 1.525, 2.261], [1.614, 4.79, 9.956], [5.342, 2.715, 5.679], [2.969, 1.633, 6.959], [9.545, 7.625, 4.849], [6.174, 3.842, 3.14]]}}, "structure_relaxed_by_dft": {"cubic_cell_side_angstrom": 10.526, "positions_angstrom": {"Ga": [[2.207, 2.713, 3.271], [4.209, 7.636, 2.112], [9.526, 9.1, 3.625], [6.489, 2.728, 7.08], [1.136, 6.903, 3.018], [2.75, 6.243, 0.039], [9.386, 8.629, 0.376], [3.123, 9.116, 9.833], [9.996, 4.02, 2.52], [4.931, 4.376, 1.594], [7.959, 6.946, 5.401], [9.387, 1.318, 4.445], [3.081, 7.945, 5.288], [8.79, 5.476, 10.523], [6.87, 10.147, 1.823], [5.568, 8.982, 7.293], [7.4, 7.221, 2.288], [0.299, 6.885, 6.003], [8.691, 5.008, 7.277], [1.659, 4.625, 8.116], [3.638, 3.347, 6.064], [6.732, 0.459, 9.441], [1.601, 3.048, 0.135], [0.309, 0.23, 9.54], [6.183, 7.812, 10.342], [7.587, 2.592, 0.785], [9.487, 2.525, 8.507], [7.095, 10.127, 5.127], [0.314, 7.416, 8.741], [4.025, 10.334, 4.382], [4.786, 3.513, 9.431], [6.335, 2.119, 3.758], [5.683, 5.266, 4.117], [0.301, 3.478, 5.597], [3.7, 1.003, 8.375], [1.175, 10.283, 2.232]], "Hf": [[4.064, 1.197, 1.351], [1.285, 0.236, 6.666], [5.254, 5.886, 7.322], [8.962, 9.215, 7.247]], "O": [[0.251, 2.084, 9.911], [9.879, 9.062, 9.104], [0.534, 8.821, 6.816], [4.217, 5.039, 10.448], [7.213, 6.359, 0.573], [9.201, 7.093, 7.46], [9.991, 0.671, 7.839], [7.194, 8.457, 6.142], [7.537, 1.454, 4.95], [9.013, 8.054, 2.083], [0.185, 9.974, 0.68], [1.258, 6.3, 7.549], [9.947, 6.867, 10.331], [3.621, 3.095, 2.111], [7.162, 10.079, 7.922], [5.79, 3.088, 0.5], [0.896, 8.72, 3.177], [5.474, 1.789, 8.461], [2.633, 9.78, 5.516], [5.103, 0.774, 3.157], [4.461, 9.82, 8.663], [2.879, 10.181, 0.882], [5.334, 10.213, 5.754], [4.303, 7.634, 6.63], [3.502, 4.34, 7.737], [1.787, 6.74, 4.822], [2.518, 6.766, 1.804], [9.082, 4.488, 9.004], [7.105, 5.641, 6.424], [8.303, 3.038, 7.055], [8.713, 4.008, 1.178], [6.029, 4.251, 8.243], [6.008, 7.42, 8.521], [7.166, 6.346, 3.859], [10.395, 5.733, 2.597], [7.526, 9.477, 3.467], [0.57, 3.305, 7.483], [3.959, 8.542, 3.709], [7.565, 9.338, 0.082], [4.271, 7.772, 0.147], [1.973, 7.685, 9.624], [2.161, 3.612, 4.867], [8.06, 1.755, 9.73], [5.632, 0.359, 0.459], [4.887, 5.942, 2.567], [2.005, 10.485, 8.712], [2.539, 0.868, 3.062], [5.986, 8.364, 1.797], [9.108, 10.135, 5.446], [0.482, 1.558, 5.42], [9.647, 3.167, 4.076], [4.552, 5.196, 5.517], [3.311, 2.204, 10.031], [9.944, 5.141, 5.872], [10.039, 0.329, 3.04], [0.986, 3.032, 1.91], [7.453, 1.433, 2.194], [1.598, 4.768, 9.985], [5.337, 2.671, 5.61], [2.927, 1.672, 6.847], [9.546, 7.587, 4.786], [6.132, 3.796, 3.106]]}}, "run_times": ["melt and quench on the learned potential PET-MAD-S 1.6 (with VASP's single points, to correct its pressure), 6 runs (102 atoms): 2,341 to 4,854 s each on 16 vCPUs (AMD EPYC).", "r²SCAN+rVV10 relaxation in VASP, 6 runs (102 atoms): 595 to 2,728 s each on 16 vCPUs (AMD EPYC, Intel Xeon).", "r²SCAN response to a field in VASP, 4 runs (102 atoms): 2,086 to 2,915 s each on 16 vCPUs (AMD EPYC).", "r²SCAN+rVV10 force constants in VASP, 4 runs (102 atoms): 1,208 to 1,835 s each on 16 vCPUs (AMD EPYC, Intel Xeon).", "r²SCAN+rVV10 elastic constants in VASP, 6 runs (102 atoms): 1,759 to 3,531 s each on 16 vCPUs (AMD EPYC).", "HSE06 levels in VASP, 4 runs (102 atoms): 253 to 617 s each on 16 vCPUs (AMD EPYC, Intel Xeon).", "r²SCAN optical spectrum in VASP, 4 runs (102 atoms): 2,118 to 3,299 s each on 16 vCPUs (AMD EPYC, Intel Xeon)."]}